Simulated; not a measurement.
{"formula": "InSe", "space_group": "R3m", "property": "relaxed structure and ground state", "method": {"name": "r²SCAN", "program": "dft", "in_general": "The crystal is relaxed with density functional theory in a plane-wave PAW code, using r²SCAN, a meta-GGA functional, with spin. DFT starts from a learned potential's guess (PET-MAD or PET-OMat) where that lies near the starting structure, and from the starting structure too where the guess goes far. A few collinear magnetic orders are tried wherever a moment survives, and the relaxation keeps the starting symmetry unless such an order lowers it. All this is at 0 K, for perfectly ordered crystals, without zero-point energy, spin–orbit coupling, a Hubbard U or long-range dispersion forces."}, "values": {"volume_Å3_per_atom": 30.77, "density_g_per_cm3": 5.23, "formation_energy_eV_per_atom": -0.681, "cohesive_energy_eV_per_atom": 3.14, "band_gap_eV": 0.92, "least_direct_gap_eV": 0.92, "magnetic_order": "none"}, "structure": {"cell": {"a": 4.044, "c": 26.068}, "sites": [["In", "3a", 0, 0, 0], ["In", "3a", 0, 0, 0.1073], ["Se", "3a", 0, 0, 0.2851], ["Se", "3a", 0, 0, 0.489]], "relaxed_in": "r²SCAN", "starting_structure": "a calculated one from the Materials Project", "before_relaxation": {"space_group": "R3m", "cell": {"a": 4.047, "c": 25.826}, "sites": [["In", "3a", 0, 0, 0], ["In", "3a", 0, 0, 0.1085], ["Se", "3a", 0, 0, 0.2845], ["Se", "3a", 0, 0, 0.4906]]}}, "notes_on_the_results": {"notes": ["Relaxed InSe: space group R3m, 4 atoms in the primitive cell, 30.77 Å³ per atom, 5.23 g/cm³", "Neighbours: In1 has 3 Se at 2.65 Å and 1 In at 2.80 Å [InSe₃, with angles of 99°]. In2 has 3 Se at 2.65 Å and 1 In at 2.80 Å [InSe₃, with angles of 99°]. Se1 has 3 In at 2.65 Å. Se2 has 3 In at 2.65 Å.", "The strongest bonds, judged by their lengths, form layers, and the shortest contact between those is Se–Se at 4.10 Å.", "Formation energy: −0.681 eV per atom, from tetragonal In (space group I4/mmm) and trigonal Se (space group P3_121).", "Magnetism: no moments survive from a start with parallel spins.", "Band gap (r²SCAN): 0.92 eV, direct, at the zone-boundary point k = (0, 0, 1.5). Here k is in the reciprocal axes of the conventional cell."]}, "run_times": {"this_calculation": ["r²SCAN single point (4 atoms, 100 k-points, spin-polarised): 5 s on 4 vCPUs (AMD EPYC).", "r²SCAN relaxation, 2 runs (4 atoms): 6 s (100 k-points, 7 steps) and 7 s (392 k-points, 2 steps) on 4 vCPUs (AMD EPYC).", "r²SCAN single point with band energies, 2 runs (4 atoms, 242 k-points): 4 s (bands at 3 k-points) and 8 s (bands at 104 k-points) on 4 vCPUs (AMD EPYC).", "Together these used 2.0 vCPU-minutes."]}}